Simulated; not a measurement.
{"material": "amorphous Al₀.₇Mg₀.₃O₀.₉₈N₀.₂₅ on GaN", "family": "amorphous insulators on GaN and silicon carbide", "design": {"channel": "GaN", "host": "Al", "guest": "Mg", "share": 0.3, "nitrogen": 0.2}, "what": "one periodic stack of amorphous Al₀.₇Mg₀.₃O₀.₉₈N₀.₂₅ and GaN(0001), with two interfaces", "formula": "Al42Ga120Mg18H18N136O66", "method": "Quenched from the melt with the learned potential PET-MAD, and partly relaxed in r²SCAN with the channel's inner planes held. The barriers use this stack's line-up, HSE06 edges for the channel, and dielectric-dependent PBE0 edges for the vibrating glass. The channel is two mirrored halves, whose backs are capped with hydrogen and face each other across a gap.", "check_against_measurements": {"summary": "Barriers for holes were compared with 18 photoemission values from three groups, mostly of simple oxides on GaN. A change of insulator within one group's values was 0.63 eV off, against 1.03 eV for predicting no change, but among the metal oxides alone it was hardly better than predicting no change. Barriers for electrons failed the same check (1.6 eV off, no better than no change), and oxynitrides, the interface's own dipole and the other properties are unchecked.", "properties": {"barrier for holes": {"bar": "missed, with an error in a change of 0.63 eV, where 0.5 was allowed and predicting no change gives 1.03", "least_change_taken_as_resolved": "0.65 eV"}}, "failed": {"barrier for electrons": "an error in a change of 1.63 eV, against a bar of 0.50 and 1.60 for predicting no change"}}, "known_limit": "Against 12 measured cases on GaN and SiC, ten of this method's conduction edges were within about 0.8 eV, as often high as low. MgO's was about 3 eV too low, and that of an oxide of Al and Ti 1.5 eV too high. So a change in the barrier for electrons between insulators was no better than predicting none.", "caveats": ["By our own rule, a cell is partly crystallised if its cations' strongest Bragg peak is over half a perfect crystal's. Glassy ones have 0.15 to 0.4 of it, and some lie between.", "The hybrid's gaps of these glasses can miss those of real films by about 2 eV either way. Silica's is 9.9 eV against a measured 8.9 (Afanas'ev and Stesmans, 2000), and MgO's barriers on GaN are 2.3 eV for holes and 0.1 for electrons, against a measured 1.2 and 2.8 (Supardan and colleagues, 2019)."], "against_photoemission": "This very pair wasn't compared. In the check's Al₂O₃ on GaN, the insulator's conduction edge over the channel's valence edge is 0.13 eV above the median of 3 series of measurements (whose values span 0.8 eV), and the barrier for holes is within 0.1 eV of the median of 2 series of measurements (whose values span 0.8 eV). Nitrogen moves the valence edge, and this design may miss by another amount.", "quench_ps": 13.8, "partly_crystallised": false, "strongest_bragg_peak_of_the_cations": 0.351, "barriers_ev": {"electrons": 1.793, "holes": 0.627}, "r2scan_gap_at_one_k_point_ev": 1.119, "largest_force_left_ev_angstrom": 0.098, "structure_from_learned_potential": {"lattice_angstrom": [[9.567, 5.524, 0.0], [-9.567, 5.524, 0.0], [0.0, 0.0, 46.424]], "sites_fractional": [["Ga", 0.9954, 0.4998, 0.6054], ["Ga", 0.1698, 0.8363, 0.6049], ["Ga", 0.0047, 0.0036, 0.6037], ["Ga", 0.1732, 0.3397, 0.604], ["Ga", 0.3309, 0.6646, 0.6036], ["Ga", 0.3388, 0.177, 0.6092], ["Ga", 0.5059, 0.5067, 0.6037], ["Ga", 0.6735, 0.839, 0.6034], ["Ga", 0.5007, 0.0047, 0.604], ["Ga", 0.6675, 0.3337, 0.6006], ["Ga", 0.8353, 0.6716, 0.6038], ["Ga", 0.8373, 0.1675, 0.607], ["N", 0.1645, 0.6662, 0.5911], ["N", 0.3356, 0.0079, 0.592], ["N", 0.1726, 0.1713, 0.5917], ["N", 0.3372, 0.5039, 0.5894], ["N", 0.5007, 0.8357, 0.5918], ["N", 0.5003, 0.3353, 0.59], ["N", 0.672, 0.6736, 0.5895], ["N", 0.8384, 0.0056, 0.5901], ["N", 0.6711, 0.1662, 0.5903], ["N", 0.8338, 0.5038, 0.5901], ["N", 0.0037, 0.836, 0.5904], ["N", 0.0016, 0.3355, 0.5919], ["Ga", 0.166, 0.6664, 0.5487], ["Ga", 0.3335, 0.002, 0.5493], ["Ga", 0.1685, 0.1674, 0.5491], ["Ga", 0.3338, 0.5003, 0.548], ["Ga", 0.5001, 0.8335, 0.5487], ["Ga", 0.4985, 0.3327, 0.5484], ["Ga", 0.6673, 0.6673, 0.548], ["Ga", 0.8343, 0.0013, 0.5484], ["Ga", 0.6678, 0.1659, 0.5482], ["Ga", 0.8341, 0.5012, 0.548], ["Ga", 0.0005, 0.8337, 0.5485], ["Ga", 0.9999, 0.3333, 0.5492], ["N", 0.0, 0.5, 0.5346], ["N", 0.1667, 0.8333, 0.5346], ["N", 0.0, 0.0, 0.5346], ["N", 0.1667, 0.3333, 0.5346], ["N", 0.3333, 0.6667, 0.5346], ["N", 0.3333, 0.1667, 0.5346], ["N", 0.5, 0.5, 0.5346], ["N", 0.6667, 0.8333, 0.5346], ["N", 0.5, 0.0, 0.5346], ["N", 0.6667, 0.3333, 0.5346], ["N", 0.8333, 0.6667, 0.5346], ["N", 0.8333, 0.1667, 0.5346], ["Ga", 0.0, 0.5, 0.4925], ["Ga", 0.1667, 0.8333, 0.4925], ["Ga", 0.0, 0.0, 0.4925], ["Ga", 0.1667, 0.3333, 0.4925], ["Ga", 0.3333, 0.6667, 0.4925], ["Ga", 0.3333, 0.1667, 0.4925], ["Ga", 0.5, 0.5, 0.4925], ["Ga", 0.6667, 0.8333, 0.4925], ["Ga", 0.5, 0.0, 0.4925], ["Ga", 0.6667, 0.3333, 0.4925], ["Ga", 0.8333, 0.6667, 0.4925], ["Ga", 0.8333, 0.1667, 0.4925], ["N", 0.1667, 0.6667, 0.4787], ["N", 0.3333, 1.0, 0.4787], ["N", 0.1667, 0.1667, 0.4787], ["N", 0.3333, 0.5, 0.4787], ["N", 0.5, 0.8333, 0.4787], ["N", 0.5, 0.3333, 0.4787], ["N", 0.6667, 0.6667, 0.4787], ["N", 0.8333, 1.0, 0.4787], ["N", 0.6667, 0.1667, 0.4787], ["N", 0.8333, 0.5, 0.4787], ["N", 0.0, 0.8333, 0.4787], ["N", 1.0, 0.3333, 0.4787], ["Ga", 0.1667, 0.6667, 0.4365], ["Ga", 0.3333, 1.0, 0.4365], ["Ga", 0.1667, 0.1667, 0.4365], ["Ga", 0.3333, 0.5, 0.4365], ["Ga", 0.5, 0.8333, 0.4365], ["Ga", 0.5, 0.3333, 0.4365], ["Ga", 0.6667, 0.6667, 0.4365], ["Ga", 0.8333, 1.0, 0.4365], ["Ga", 0.6667, 0.1667, 0.4365], ["Ga", 0.8333, 0.5, 0.4365], ["Ga", 0.0, 0.8333, 0.4365], ["Ga", 1.0, 0.3333, 0.4365], ["N", 0.0, 0.5, 0.4228], ["N", 0.1667, 0.8333, 0.4228], ["N", 0.0, 0.0, 0.4228], ["N", 0.1667, 0.3333, 0.4228], ["N", 0.3333, 0.6667, 0.4228], ["N", 0.3333, 0.1667, 0.4228], ["N", 0.5, 0.5, 0.4228], ["N", 0.6667, 0.8333, 0.4228], ["N", 0.5, 0.0, 0.4228], ["N", 0.6667, 0.3333, 0.4228], ["N", 0.8333, 0.6667, 0.4228], ["N", 0.8333, 0.1667, 0.4228], ["Ga", 0.0, 0.5, 0.3806], ["Ga", 0.1667, 0.8333, 0.3806], ["Ga", 0.0, 0.0, 0.3806], ["Ga", 0.1667, 0.3333, 0.3806], ["Ga", 0.3333, 0.6667, 0.3806], ["Ga", 0.3333, 0.1667, 0.3806], ["Ga", 0.5, 0.5, 0.3806], ["Ga", 0.6667, 0.8333, 0.3806], ["Ga", 0.5, 0.0, 0.3806], ["Ga", 0.6667, 0.3333, 0.3806], ["Ga", 0.8333, 0.6667, 0.3806], ["Ga", 0.8333, 0.1667, 0.3806], ["N", 0.1667, 0.6667, 0.3668], ["N", 0.3333, 1.0, 0.3668], ["N", 0.1667, 0.1667, 0.3668], ["N", 0.3333, 0.5, 0.3668], ["N", 0.5, 0.8333, 0.3668], ["N", 0.5, 0.3333, 0.3668], ["N", 0.6667, 0.6667, 0.3668], ["N", 0.8333, 1.0, 0.3668], ["N", 0.6667, 0.1667, 0.3668], ["N", 0.8333, 0.5, 0.3668], ["N", 0.0, 0.8333, 0.3668], ["N", 1.0, 0.3333, 0.3668], ["H", 0.3333, 1.0, 0.3448], ["H", 0.1667, 0.1667, 0.3448], ["H", 0.3333, 0.5, 0.3448], ["H", 0.5, 0.8333, 0.3448], ["H", 0.6667, 0.6667, 0.3448], ["H", 0.6667, 0.1667, 0.3448], ["H", 0.8333, 0.5, 0.3448], ["H", 0.0, 0.8333, 0.3448], ["H", 1.0, 0.3333, 0.3448], ["Ga", 0.002, 0.5089, 0.0019], ["Ga", 0.1683, 0.8354, 0.9989], ["Ga", 0.9986, 0.9989, 0.9979], ["Ga", 0.1675, 0.3375, 0.0053], ["Ga", 0.335, 0.6737, 0.9996], ["Ga", 0.3354, 0.1653, 0.0006], ["Ga", 0.4989, 0.4998, 0.0009], ["Ga", 0.6631, 0.8335, 0.0002], ["Ga", 0.5034, 0.0013, 0.9993], ["Ga", 0.6676, 0.3313, 0.9994], ["Ga", 0.8298, 0.6683, 0.0021], ["Ga", 0.8345, 0.17, 0.9966], ["N", 0.1673, 0.6715, 0.0149], ["N", 0.3348, 0.9999, 0.0142], ["N", 0.1656, 0.1671, 0.0122], ["N", 0.3336, 0.5026, 0.0139], ["N", 0.5021, 0.8366, 0.015], ["N", 0.5007, 0.3337, 0.0138], ["N", 0.6633, 0.6677, 0.0146], ["N", 0.8349, 0.0031, 0.0124], ["N", 0.6709, 0.1679, 0.0137], ["N", 0.8313, 0.501, 0.0145], ["N", 0.9999, 0.8356, 0.013], ["N", 0.9992, 0.3364, 0.0125], ["Ga", 0.1674, 0.6682, 0.0563], ["Ga", 0.334, 0.9992, 0.0558], ["Ga", 0.1664, 0.165, 0.0561], ["Ga", 0.3348, 0.5021, 0.0566], ["Ga", 0.5006, 0.8343, 0.0562], ["Ga", 0.5008, 0.3333, 0.0559], ["Ga", 0.6662, 0.6674, 0.0564], ["Ga", 0.8333, 0.0006, 0.055], ["Ga", 0.667, 0.1663, 0.0555], ["Ga", 0.8324, 0.4996, 0.0563], ["Ga", 0.0009, 0.8339, 0.0556], ["Ga", 0.9978, 0.3329, 0.0562], ["N", 0.0, 0.5, 0.0697], ["N", 0.1667, 0.8333, 0.0697], ["N", 0.0, 0.0, 0.0697], ["N", 0.1667, 0.3333, 0.0697], ["N", 0.3333, 0.6667, 0.0697], ["N", 0.3333, 0.1667, 0.0697], ["N", 0.5, 0.5, 0.0697], ["N", 0.6667, 0.8333, 0.0697], ["N", 0.5, 0.0, 0.0697], ["N", 0.6667, 0.3333, 0.0697], ["N", 0.8333, 0.6667, 0.0697], ["N", 0.8333, 0.1667, 0.0697], ["Ga", 0.0, 0.5, 0.1119], ["Ga", 0.1667, 0.8333, 0.1119], ["Ga", 0.0, 0.0, 0.1119], ["Ga", 0.1667, 0.3333, 0.1119], ["Ga", 0.3333, 0.6667, 0.1119], ["Ga", 0.3333, 0.1667, 0.1119], ["Ga", 0.5, 0.5, 0.1119], ["Ga", 0.6667, 0.8333, 0.1119], ["Ga", 0.5, 0.0, 0.1119], ["Ga", 0.6667, 0.3333, 0.1119], ["Ga", 0.8333, 0.6667, 0.1119], ["Ga", 0.8333, 0.1667, 0.1119], ["N", 0.1667, 0.6667, 0.1257], ["N", 0.3333, 1.0, 0.1257], ["N", 0.1667, 0.1667, 0.1257], ["N", 0.3333, 0.5, 0.1257], ["N", 0.5, 0.8333, 0.1257], ["N", 0.5, 0.3333, 0.1257], ["N", 0.6667, 0.6667, 0.1257], ["N", 0.8333, 1.0, 0.1257], ["N", 0.6667, 0.1667, 0.1257], ["N", 0.8333, 0.5, 0.1257], ["N", 0.0, 0.8333, 0.1257], ["N", 1.0, 0.3333, 0.1257], ["Ga", 0.1667, 0.6667, 0.1678], ["Ga", 0.3333, 1.0, 0.1678], ["Ga", 0.1667, 0.1667, 0.1678], ["Ga", 0.3333, 0.5, 0.1678], ["Ga", 0.5, 0.8333, 0.1678], ["Ga", 0.5, 0.3333, 0.1678], ["Ga", 0.6667, 0.6667, 0.1678], ["Ga", 0.8333, 1.0, 0.1678], ["Ga", 0.6667, 0.1667, 0.1678], ["Ga", 0.8333, 0.5, 0.1678], ["Ga", 0.0, 0.8333, 0.1678], ["Ga", 1.0, 0.3333, 0.1678], ["N", 0.0, 0.5, 0.1816], ["N", 0.1667, 0.8333, 0.1816], ["N", 0.0, 0.0, 0.1816], ["N", 0.1667, 0.3333, 0.1816], ["N", 0.3333, 0.6667, 0.1816], ["N", 0.3333, 0.1667, 0.1816], ["N", 0.5, 0.5, 0.1816], ["N", 0.6667, 0.8333, 0.1816], ["N", 0.5, 0.0, 0.1816], ["N", 0.6667, 0.3333, 0.1816], ["N", 0.8333, 0.6667, 0.1816], ["N", 0.8333, 0.1667, 0.1816], ["Ga", 0.0, 0.5, 0.2238], ["Ga", 0.1667, 0.8333, 0.2238], ["Ga", 0.0, 0.0, 0.2238], ["Ga", 0.1667, 0.3333, 0.2238], ["Ga", 0.3333, 0.6667, 0.2238], ["Ga", 0.3333, 0.1667, 0.2238], ["Ga", 0.5, 0.5, 0.2238], ["Ga", 0.6667, 0.8333, 0.2238], ["Ga", 0.5, 0.0, 0.2238], ["Ga", 0.6667, 0.3333, 0.2238], ["Ga", 0.8333, 0.6667, 0.2238], ["Ga", 0.8333, 0.1667, 0.2238], ["N", 0.1667, 0.6667, 0.2376], ["N", 0.3333, 1.0, 0.2376], ["N", 0.1667, 0.1667, 0.2376], ["N", 0.3333, 0.5, 0.2376], ["N", 0.5, 0.8333, 0.2376], ["N", 0.5, 0.3333, 0.2376], ["N", 0.6667, 0.6667, 0.2376], ["N", 0.8333, 1.0, 0.2376], ["N", 0.6667, 0.1667, 0.2376], ["N", 0.8333, 0.5, 0.2376], ["N", 0.0, 0.8333, 0.2376], ["N", 1.0, 0.3333, 0.2376], ["H", 0.3333, 1.0, 0.2595], ["H", 0.1667, 0.1667, 0.2595], ["H", 0.3333, 0.5, 0.2595], ["H", 0.5, 0.8333, 0.2595], ["H", 0.6667, 0.6667, 0.2595], ["H", 0.6667, 0.1667, 0.2595], ["H", 0.8333, 0.5, 0.2595], ["H", 0.0, 0.8333, 0.2595], ["H", 1.0, 0.3333, 0.2595], ["Mg", 0.6858, 0.3719, 0.7175], ["Al", 0.6124, 0.7445, 0.7765], ["O", 0.1602, 0.6917, 0.9134], ["O", 0.1741, 0.8711, 0.9596], ["Al", 0.9945, 0.2845, 0.929], ["O", 0.348, 0.1595, 0.961], ["Al", 0.8296, 0.5034, 0.9492], ["N", 0.9983, 0.6619, 0.6916], ["N", 0.7024, 0.4322, 0.8118], ["Al", 0.2345, 0.2555, 0.6691], ["O", 0.0011, 0.5474, 0.9625], ["Al", 0.7343, 0.3973, 0.7761], ["O", 0.1141, 0.7238, 0.7454], ["O", 0.746, 0.0858, 0.7355], ["O", 0.994, 0.9965, 0.6435], ["N", 0.5193, 0.5141, 0.6435], ["Al", 0.8722, 0.9126, 0.8771], ["O", 0.4698, 0.7026, 0.8386], ["O", 0.4289, 0.9329, 0.8179], ["Al", 0.0429, 0.5463, 0.8368], ["O", 0.3762, 0.5432, 0.8866], ["Al", 0.4783, 0.1672, 0.8911], ["O", 0.2203, 0.599, 0.8416], ["O", 0.1521, 0.9562, 0.6966], ["Mg", 0.0088, 0.534, 0.7243], ["Al", 0.0466, 0.0364, 0.7107], ["Al", 0.4927, 0.834, 0.9454], ["Al", 0.8148, 0.2203, 0.7613], ["N", 0.0902, 0.2058, 0.6948], ["Al", 0.657, 0.2974, 0.839], ["N", 0.8343, 0.1628, 0.9542], ["O", 0.4554, 0.577, 0.7822], ["Al", 0.3349, 0.5125, 0.8489], ["Al", 0.1491, 0.8024, 0.711], ["O", 0.4702, 0.1732, 0.8512], ["Al", 0.5386, 0.7079, 0.8898], ["O", 0.8409, 0.6776, 0.6445], ["Mg", 0.0117, 0.3177, 0.6672], ["O", 0.6269, 0.6342, 0.9093], ["Mg", 0.5633, 0.504, 0.805], ["O", 0.2763, 0.68, 0.7867], ["Al", 0.144, 0.7323, 0.7817], ["O", 0.315, 0.5927, 0.7308], ["O", 0.2048, 0.3467, 0.8367], ["O", 0.8522, 0.9964, 0.9091], ["O", 0.931, 0.2079, 0.785], ["Mg", 0.675, 0.6852, 0.6667], ["Al", 0.3823, 0.5357, 0.6614], ["O", 0.1802, 0.366, 0.7556], ["O", 0.9146, 0.3428, 0.9041], ["Al", 0.0355, 0.0345, 0.9201], ["Al", 0.0682, 0.815, 0.8666], ["Al", 0.3171, 0.0009, 0.8309], ["O", 0.5069, 0.4999, 0.9606], ["Mg", 0.011, 0.8404, 0.6644], ["Mg", 0.3253, 0.2605, 0.8361], ["O", 0.1956, 0.3628, 0.6441], ["Mg", 0.1565, 0.6467, 0.6669], ["Al", 0.724, 0.9267, 0.7187], ["Al", 0.1979, 0.3934, 0.7141], ["O", 0.6876, 0.474, 0.6831], ["Al", 0.6533, 0.787, 0.8292], ["O", 0.329, 0.6562, 0.6442], ["Al", 0.1708, 0.5996, 0.9427], ["O", 0.3399, 0.4131, 0.6907], ["O", 0.3027, 0.7973, 0.6969], ["O", 0.4744, 0.4569, 0.8436], ["O", 0.5731, 0.9227, 0.6999], ["Al", 0.3406, 0.005, 0.9467], ["O", 0.9341, 0.062, 0.8519], ["O", 0.2411, 0.8549, 0.8565], ["N", 0.5091, 0.0075, 0.9579], ["Mg", 0.5024, 0.3305, 0.9454], ["O", 0.348, 0.0124, 0.9088], ["O", 0.9383, 0.373, 0.8475], ["Mg", 0.5808, 0.47, 0.881], ["O", 0.5082, 0.0144, 0.6458], ["O", 0.5811, 0.3461, 0.7545], ["O", 0.1749, 0.8369, 0.6444], ["O", 0.4911, 0.8203, 0.9067], ["O", 0.6893, 0.8552, 0.6438], ["N", 0.844, 0.389, 0.7479], ["O", 0.6917, 0.1504, 0.8388], ["Al", 0.4323, 0.7434, 0.7123], ["O", 0.6406, 0.2031, 0.6934], ["Al", 0.3002, 0.5474, 0.7667], ["O", 0.1068, 0.214, 0.9168], ["O", 0.1504, 0.4305, 0.9411], ["Al", 0.8507, 0.0014, 0.6603], ["O", 0.9813, 0.6248, 0.8626], ["O", 0.8686, 0.5688, 0.9151], ["N", 0.6819, 0.3333, 0.9583], ["N", 0.8524, 0.9192, 0.696], ["N", 0.0914, 0.0602, 0.7488], ["O", 0.6451, 0.166, 0.7824], ["O", 0.1016, 0.117, 0.8015], ["Al", 0.1845, 0.0406, 0.7789], ["Mg", 0.3199, 0.0039, 0.6654], ["Al", 0.8096, 0.986, 0.946], ["O", 0.4552, 0.308, 0.9047], ["O", 0.6948, 0.8059, 0.8662], ["Al", 0.4896, 0.1707, 0.7664], ["O", 0.2079, 0.0646, 0.8454], ["O", 0.6014, 0.7932, 0.7415], ["O", 0.9714, 0.4938, 0.6456], ["O", 0.8013, 0.6471, 0.9617], ["Al", 0.6101, 0.0365, 0.8101], ["N", 0.6554, 0.8235, 0.9582], ["Mg", 0.856, 0.6531, 0.8179], ["Al", 0.5882, 0.0681, 0.7183], ["O", 0.9721, 0.9935, 0.9574], ["O", 0.4979, 0.6834, 0.684], ["N", 0.335, 0.6972, 0.961], ["Mg", 0.3218, 0.8309, 0.893], ["Mg", 0.7851, 0.1964, 0.8766], ["Mg", 0.5082, 0.8394, 0.659], ["N", 0.7162, 0.7097, 0.8029], ["Al", 0.35, 0.7453, 0.8221], ["Al", 0.0427, 0.0163, 0.8326], ["Al", 0.6685, 0.1702, 0.942], ["Al", 0.8861, 0.4759, 0.8864], ["Mg", 0.0017, 0.2508, 0.8293], ["O", 0.0114, 0.616, 0.8051], ["O", 0.6562, 0.3134, 0.6408], ["O", 0.64, 0.8982, 0.8017], ["Mg", 0.0341, 0.7584, 0.9273], ["O", 0.3645, 0.1508, 0.7924], ["O", 0.0981, 0.4621, 0.6971], ["O", 0.4524, 0.053, 0.739], ["O", 0.6279, 0.157, 0.9044], ["N", 0.3575, 0.2024, 0.652], ["Mg", 0.2836, 0.3958, 0.9158], ["N", 0.8262, 0.1562, 0.6491], ["O", 0.7106, 0.3906, 0.8721], ["O", 0.9535, 0.8358, 0.8416], ["Al", 0.0685, 0.1902, 0.7691], ["Al", 0.5411, 0.3701, 0.6573], ["Al", 0.6689, 0.1716, 0.6572], ["O", 0.1822, 0.8967, 0.7966], ["Al", 0.8642, 0.554, 0.6661], ["Al", 0.6521, 0.6571, 0.9465], ["N", 0.0153, 0.8898, 0.8974]]}, "structure_after_r2scan": {"lattice_angstrom": [[9.567, 5.524, 0.0], [-9.567, 5.524, 0.0], [0.0, 0.0, 46.424]], "sites_fractional": [["Ga", 0.9955, 0.4983, 0.6057], ["Ga", 0.1695, 0.8347, 0.6051], ["Ga", 0.0053, 0.0016, 0.6037], ["Ga", 0.1744, 0.3379, 0.6044], ["Ga", 0.3305, 0.6624, 0.6033], ["Ga", 0.3395, 0.1743, 0.6096], ["Ga", 0.5071, 0.5044, 0.604], ["Ga", 0.6747, 0.8374, 0.6035], ["Ga", 0.5019, 0.0029, 0.6043], ["Ga", 0.6678, 0.3309, 0.6011], ["Ga", 0.8357, 0.6695, 0.6045], ["Ga", 0.839, 0.166, 0.6073], ["N", 0.1644, 0.6648, 0.5911], ["N", 0.3365, 0.0057, 0.5922], ["N", 0.1736, 0.17, 0.5918], ["N", 0.3381, 0.5019, 0.5896], ["N", 0.5015, 0.834, 0.5919], ["N", 0.501, 0.333, 0.5903], ["N", 0.6729, 0.6719, 0.5898], ["N", 0.839, 0.0041, 0.5902], ["N", 0.6721, 0.1643, 0.5905], ["N", 0.8335, 0.5017, 0.5904], ["N", 0.0034, 0.8337, 0.5905], ["N", 0.0032, 0.3348, 0.5921], ["Ga", 0.1658, 0.6663, 0.5489], ["Ga", 0.3336, 0.0019, 0.5495], ["Ga", 0.1687, 0.1674, 0.5493], ["Ga", 0.3339, 0.4999, 0.5482], ["Ga", 0.5003, 0.8335, 0.5489], ["Ga", 0.4986, 0.3324, 0.5486], ["Ga", 0.6676, 0.6672, 0.5483], ["Ga", 0.8344, 0.0013, 0.5485], ["Ga", 0.6679, 0.1657, 0.5485], ["Ga", 0.834, 0.501, 0.5484], ["Ga", 0.0003, 0.8332, 0.5486], ["Ga", 0.0002, 0.3333, 0.5494], ["N", 0.0, 0.5, 0.5346], ["N", 0.1667, 0.8333, 0.5346], ["N", 0.0, 0.0, 0.5346], ["N", 0.1667, 0.3333, 0.5346], ["N", 0.3333, 0.6667, 0.5346], ["N", 0.3333, 0.1667, 0.5346], ["N", 0.5, 0.5, 0.5346], ["N", 0.6667, 0.8333, 0.5346], ["N", 0.5, 0.0, 0.5346], ["N", 0.6667, 0.3333, 0.5346], ["N", 0.8333, 0.6667, 0.5346], ["N", 0.8333, 0.1667, 0.5346], ["Ga", 0.0, 0.5, 0.4925], ["Ga", 0.1667, 0.8333, 0.4925], ["Ga", 0.0, 0.0, 0.4925], ["Ga", 0.1667, 0.3333, 0.4925], ["Ga", 0.3333, 0.6667, 0.4925], ["Ga", 0.3333, 0.1667, 0.4925], ["Ga", 0.5, 0.5, 0.4925], ["Ga", 0.6667, 0.8333, 0.4925], ["Ga", 0.5, 0.0, 0.4925], ["Ga", 0.6667, 0.3333, 0.4925], ["Ga", 0.8333, 0.6667, 0.4925], ["Ga", 0.8333, 0.1667, 0.4925], ["N", 0.1667, 0.6667, 0.4787], ["N", 0.3333, 1.0, 0.4787], ["N", 0.1667, 0.1667, 0.4787], ["N", 0.3333, 0.5, 0.4787], ["N", 0.5, 0.8333, 0.4787], ["N", 0.5, 0.3333, 0.4787], ["N", 0.6667, 0.6667, 0.4787], ["N", 0.8333, 1.0, 0.4787], ["N", 0.6667, 0.1667, 0.4787], ["N", 0.8333, 0.5, 0.4787], ["N", 0.0, 0.8333, 0.4787], ["N", 1.0, 0.3333, 0.4787], ["Ga", 0.1667, 0.6667, 0.4365], ["Ga", 0.3333, 1.0, 0.4365], ["Ga", 0.1667, 0.1667, 0.4365], ["Ga", 0.3333, 0.5, 0.4365], ["Ga", 0.5, 0.8333, 0.4365], ["Ga", 0.5, 0.3333, 0.4365], ["Ga", 0.6667, 0.6667, 0.4365], ["Ga", 0.8333, 1.0, 0.4365], ["Ga", 0.6667, 0.1667, 0.4365], ["Ga", 0.8333, 0.5, 0.4365], ["Ga", 0.0, 0.8333, 0.4365], ["Ga", 1.0, 0.3333, 0.4365], ["N", 0.0, 0.5, 0.4228], ["N", 0.1667, 0.8333, 0.4228], ["N", 0.0, 0.0, 0.4228], ["N", 0.1667, 0.3333, 0.4228], ["N", 0.3333, 0.6667, 0.4228], ["N", 0.3333, 0.1667, 0.4228], ["N", 0.5, 0.5, 0.4228], ["N", 0.6667, 0.8333, 0.4228], ["N", 0.5, 0.0, 0.4228], ["N", 0.6667, 0.3333, 0.4228], ["N", 0.8333, 0.6667, 0.4228], ["N", 0.8333, 0.1667, 0.4228], ["Ga", 0.0, 0.5, 0.3806], ["Ga", 0.1667, 0.8333, 0.3806], ["Ga", 0.0, 0.0, 0.3806], ["Ga", 0.1667, 0.3333, 0.3806], ["Ga", 0.3333, 0.6667, 0.3806], ["Ga", 0.3333, 0.1667, 0.3806], ["Ga", 0.5, 0.5, 0.3806], ["Ga", 0.6667, 0.8333, 0.3806], ["Ga", 0.5, 0.0, 0.3806], ["Ga", 0.6667, 0.3333, 0.3806], ["Ga", 0.8333, 0.6667, 0.3806], ["Ga", 0.8333, 0.1667, 0.3806], ["N", 0.1667, 0.6667, 0.3668], ["N", 0.3333, 1.0, 0.3668], ["N", 0.1667, 0.1667, 0.3668], ["N", 0.3333, 0.5, 0.3668], ["N", 0.5, 0.8333, 0.3668], ["N", 0.5, 0.3333, 0.3668], ["N", 0.6667, 0.6667, 0.3668], ["N", 0.8333, 1.0, 0.3668], ["N", 0.6667, 0.1667, 0.3668], ["N", 0.8333, 0.5, 0.3668], ["N", 0.0, 0.8333, 0.3668], ["N", 1.0, 0.3333, 0.3668], ["H", 0.3333, 1.0, 0.3448], ["H", 0.1667, 0.1667, 0.3448], ["H", 0.3333, 0.5, 0.3448], ["H", 0.5, 0.8333, 0.3448], ["H", 0.6667, 0.6667, 0.3448], ["H", 0.6667, 0.1667, 0.3448], ["H", 0.8333, 0.5, 0.3448], ["H", 0.0, 0.8333, 0.3448], ["H", 1.0, 0.3333, 0.3448], ["Ga", 0.996, 0.5037, 0.0029], ["Ga", 0.1654, 0.8322, 0.999], ["Ga", 0.9986, 0.9987, 0.9985], ["Ga", 0.16, 0.3438, 0.9981], ["Ga", 0.3363, 0.6685, 0.9988], ["Ga", 0.3301, 0.1617, 0.9993], ["Ga", 0.4925, 0.4937, 0.0005], ["Ga", 0.6628, 0.8303, 0.0002], ["Ga", 0.5005, 0.9983, 0.9996], ["Ga", 0.6642, 0.3275, 0.9989], ["Ga", 0.8263, 0.6639, 0.0019], ["Ga", 0.8315, 0.1646, 0.9981], ["N", 0.1677, 0.6681, 0.014], ["N", 0.3312, 0.9977, 0.014], ["N", 0.1641, 0.172, 0.0106], ["N", 0.329, 0.4976, 0.0135], ["N", 0.4998, 0.8328, 0.0145], ["N", 0.4969, 0.3294, 0.0131], ["N", 0.6589, 0.6622, 0.0143], ["N", 0.8328, 0.9984, 0.0132], ["N", 0.667, 0.1646, 0.0139], ["N", 0.8266, 0.4978, 0.0148], ["N", 0.9975, 0.832, 0.0128], ["N", 0.994, 0.3333, 0.0135], ["Ga", 0.168, 0.6679, 0.0559], ["Ga", 0.3335, 0.9995, 0.0557], ["Ga", 0.1665, 0.1679, 0.0547], ["Ga", 0.3325, 0.4998, 0.0557], ["Ga", 0.4999, 0.8335, 0.0559], ["Ga", 0.5, 0.3327, 0.0555], ["Ga", 0.6653, 0.6664, 0.0562], ["Ga", 0.8331, 1.0, 0.0554], ["Ga", 0.6669, 0.1663, 0.0556], ["Ga", 0.8317, 0.4991, 0.0565], ["Ga", 0.0004, 0.8336, 0.0555], ["Ga", 0.9989, 0.3324, 0.0558], ["N", 0.0, 0.5, 0.0697], ["N", 0.1667, 0.8333, 0.0697], ["N", 0.0, 0.0, 0.0697], ["N", 0.1667, 0.3333, 0.0697], ["N", 0.3333, 0.6667, 0.0697], ["N", 0.3333, 0.1667, 0.0697], ["N", 0.5, 0.5, 0.0697], ["N", 0.6667, 0.8333, 0.0697], ["N", 0.5, 0.0, 0.0697], ["N", 0.6667, 0.3333, 0.0697], ["N", 0.8333, 0.6667, 0.0697], ["N", 0.8333, 0.1667, 0.0697], ["Ga", 0.0, 0.5, 0.1119], ["Ga", 0.1667, 0.8333, 0.1119], ["Ga", 0.0, 0.0, 0.1119], ["Ga", 0.1667, 0.3333, 0.1119], ["Ga", 0.3333, 0.6667, 0.1119], ["Ga", 0.3333, 0.1667, 0.1119], ["Ga", 0.5, 0.5, 0.1119], ["Ga", 0.6667, 0.8333, 0.1119], ["Ga", 0.5, 0.0, 0.1119], ["Ga", 0.6667, 0.3333, 0.1119], ["Ga", 0.8333, 0.6667, 0.1119], ["Ga", 0.8333, 0.1667, 0.1119], ["N", 0.1667, 0.6667, 0.1257], ["N", 0.3333, 1.0, 0.1257], ["N", 0.1667, 0.1667, 0.1257], ["N", 0.3333, 0.5, 0.1257], ["N", 0.5, 0.8333, 0.1257], ["N", 0.5, 0.3333, 0.1257], ["N", 0.6667, 0.6667, 0.1257], ["N", 0.8333, 1.0, 0.1257], ["N", 0.6667, 0.1667, 0.1257], ["N", 0.8333, 0.5, 0.1257], ["N", 0.0, 0.8333, 0.1257], ["N", 1.0, 0.3333, 0.1257], ["Ga", 0.1667, 0.6667, 0.1678], ["Ga", 0.3333, 1.0, 0.1678], ["Ga", 0.1667, 0.1667, 0.1678], ["Ga", 0.3333, 0.5, 0.1678], ["Ga", 0.5, 0.8333, 0.1678], ["Ga", 0.5, 0.3333, 0.1678], ["Ga", 0.6667, 0.6667, 0.1678], ["Ga", 0.8333, 1.0, 0.1678], ["Ga", 0.6667, 0.1667, 0.1678], ["Ga", 0.8333, 0.5, 0.1678], ["Ga", 0.0, 0.8333, 0.1678], ["Ga", 1.0, 0.3333, 0.1678], ["N", 0.0, 0.5, 0.1816], ["N", 0.1667, 0.8333, 0.1816], ["N", 0.0, 0.0, 0.1816], ["N", 0.1667, 0.3333, 0.1816], ["N", 0.3333, 0.6667, 0.1816], ["N", 0.3333, 0.1667, 0.1816], ["N", 0.5, 0.5, 0.1816], ["N", 0.6667, 0.8333, 0.1816], ["N", 0.5, 0.0, 0.1816], ["N", 0.6667, 0.3333, 0.1816], ["N", 0.8333, 0.6667, 0.1816], ["N", 0.8333, 0.1667, 0.1816], ["Ga", 0.0, 0.5, 0.2238], ["Ga", 0.1667, 0.8333, 0.2238], ["Ga", 0.0, 0.0, 0.2238], ["Ga", 0.1667, 0.3333, 0.2238], ["Ga", 0.3333, 0.6667, 0.2238], ["Ga", 0.3333, 0.1667, 0.2238], ["Ga", 0.5, 0.5, 0.2238], ["Ga", 0.6667, 0.8333, 0.2238], ["Ga", 0.5, 0.0, 0.2238], ["Ga", 0.6667, 0.3333, 0.2238], ["Ga", 0.8333, 0.6667, 0.2238], ["Ga", 0.8333, 0.1667, 0.2238], ["N", 0.1667, 0.6667, 0.2376], ["N", 0.3333, 1.0, 0.2376], ["N", 0.1667, 0.1667, 0.2376], ["N", 0.3333, 0.5, 0.2376], ["N", 0.5, 0.8333, 0.2376], ["N", 0.5, 0.3333, 0.2376], ["N", 0.6667, 0.6667, 0.2376], ["N", 0.8333, 1.0, 0.2376], ["N", 0.6667, 0.1667, 0.2376], ["N", 0.8333, 0.5, 0.2376], ["N", 0.0, 0.8333, 0.2376], ["N", 1.0, 0.3333, 0.2376], ["H", 0.3333, 1.0, 0.2595], ["H", 0.1667, 0.1667, 0.2595], ["H", 0.3333, 0.5, 0.2595], ["H", 0.5, 0.8333, 0.2595], ["H", 0.6667, 0.6667, 0.2595], ["H", 0.6667, 0.1667, 0.2595], ["H", 0.8333, 0.5, 0.2595], ["H", 0.0, 0.8333, 0.2595], ["H", 1.0, 0.3333, 0.2595], ["Mg", 0.6904, 0.3619, 0.7188], ["Al", 0.6354, 0.7361, 0.7815], ["O", 0.1571, 0.6693, 0.9142], ["O", 0.1798, 0.8515, 0.959], ["Al", 0.0011, 0.2778, 0.9342], ["O", 0.344, 0.1452, 0.9596], ["Al", 0.8245, 0.4967, 0.9483], ["N", 0.999, 0.6571, 0.6928], ["N", 0.7068, 0.421, 0.8133], ["Al", 0.2379, 0.2515, 0.6701], ["O", 0.9936, 0.5469, 0.9637], ["Al", 0.7361, 0.3858, 0.7774], ["O", 0.1253, 0.7201, 0.7463], ["O", 0.7654, 0.0831, 0.7365], ["O", 0.9954, 0.9943, 0.6431], ["N", 0.5203, 0.5097, 0.6438], ["Al", 0.8934, 0.9182, 0.8781], ["O", 0.4825, 0.715, 0.8475], ["O", 0.4508, 0.9351, 0.8173], ["Al", 0.0576, 0.5507, 0.8387], ["O", 0.3645, 0.5474, 0.8932], ["Al", 0.4941, 0.1442, 0.891], ["O", 0.229, 0.5809, 0.8423], ["O", 0.1554, 0.9522, 0.6974], ["Mg", 0.0144, 0.5294, 0.7256], ["Al", 0.0534, 0.0353, 0.7122], ["Al", 0.4978, 0.8278, 0.9451], ["Al", 0.8316, 0.2188, 0.7627], ["N", 0.0958, 0.2044, 0.6961], ["Al", 0.6729, 0.2907, 0.8405], ["N", 0.8328, 0.152, 0.9562], ["O", 0.4662, 0.5755, 0.7861], ["Al", 0.3287, 0.4971, 0.8563], ["Al", 0.1488, 0.7977, 0.7121], ["O", 0.486, 0.1626, 0.852], ["Al", 0.5407, 0.7038, 0.8883], ["O", 0.8406, 0.6734, 0.6452], ["Mg", 0.0163, 0.3125, 0.6694], ["O", 0.6211, 0.6206, 0.9097], ["Mg", 0.5625, 0.4916, 0.812], ["O", 0.2874, 0.6812, 0.7902], ["Al", 0.1526, 0.7261, 0.7831], ["O", 0.3314, 0.6039, 0.7335], ["O", 0.2095, 0.3218, 0.8482], ["O", 0.8744, 0.0088, 0.9101], ["O", 0.9512, 0.2136, 0.787], ["Mg", 0.6733, 0.6816, 0.6676], ["Al", 0.3782, 0.5278, 0.6612], ["O", 0.1966, 0.3707, 0.7566], ["O", 0.9352, 0.3492, 0.9092], ["Al", 0.0544, 0.0465, 0.9223], ["Al", 0.1024, 0.8421, 0.8651], ["Al", 0.3412, 0.0078, 0.828], ["O", 0.4884, 0.4869, 0.9588], ["Mg", 0.0083, 0.8391, 0.6659], ["Mg", 0.3414, 0.2543, 0.86], ["O", 0.2, 0.3596, 0.6446], ["Mg", 0.1552, 0.6459, 0.6664], ["Al", 0.7401, 0.9156, 0.722], ["Al", 0.2072, 0.3906, 0.7158], ["O", 0.6888, 0.4636, 0.6838], ["Al", 0.664, 0.7839, 0.8339], ["O", 0.3264, 0.6508, 0.6435], ["Al", 0.161, 0.5957, 0.9468], ["O", 0.345, 0.41, 0.6912], ["O", 0.3023, 0.7981, 0.6952], ["O", 0.4817, 0.4604, 0.8519], ["O", 0.5791, 0.9057, 0.7046], ["Al", 0.3413, 0.9921, 0.9457], ["O", 0.9512, 0.0684, 0.8537], ["O", 0.265, 0.8408, 0.8536], ["N", 0.5076, 0.9965, 0.9584], ["Mg", 0.4927, 0.3157, 0.9426], ["O", 0.3562, 0.9913, 0.9079], ["O", 0.9574, 0.3829, 0.8535], ["Mg", 0.6127, 0.4692, 0.8839], ["O", 0.5118, 0.0093, 0.6462], ["O", 0.5833, 0.325, 0.7552], ["O", 0.1724, 0.8341, 0.6445], ["O", 0.5028, 0.8205, 0.9073], ["O", 0.6908, 0.852, 0.644], ["N", 0.851, 0.3839, 0.749], ["O", 0.7171, 0.1512, 0.8405], ["Al", 0.4179, 0.7395, 0.7101], ["O", 0.6463, 0.1906, 0.6947], ["Al", 0.3176, 0.5555, 0.7692], ["O", 0.1291, 0.2291, 0.9239], ["O", 0.1346, 0.4114, 0.9576], ["Al", 0.8534, 0.9975, 0.6608], ["O", 0.0015, 0.6378, 0.8637], ["O", 0.8695, 0.5655, 0.9145], ["N", 0.6769, 0.325, 0.9576], ["N", 0.8619, 0.9158, 0.6954], ["N", 0.1033, 0.0608, 0.7501], ["O", 0.6628, 0.1594, 0.7836], ["O", 0.1248, 0.1217, 0.803], ["Al", 0.1936, 0.0343, 0.78], ["Mg", 0.3193, 0.996, 0.6668], ["Al", 0.8153, 0.9795, 0.9461], ["O", 0.4655, 0.2849, 0.9011], ["O", 0.7149, 0.8087, 0.8701], ["Al", 0.5007, 0.1516, 0.768], ["O", 0.2207, 0.0465, 0.8489], ["O", 0.6635, 0.7867, 0.7468], ["O", 0.9713, 0.4932, 0.6458], ["O", 0.7865, 0.6306, 0.9621], ["Al", 0.6328, 0.0335, 0.812], ["N", 0.6583, 0.8174, 0.9582], ["Mg", 0.8661, 0.6471, 0.8218], ["Al", 0.6047, 0.0603, 0.7205], ["O", 0.9749, 0.9858, 0.9584], ["O", 0.4887, 0.6774, 0.6833], ["N", 0.3421, 0.6709, 0.9584], ["Mg", 0.324, 0.8029, 0.8929], ["Mg", 0.8075, 0.1994, 0.8795], ["Mg", 0.5108, 0.835, 0.6587], ["N", 0.7193, 0.6929, 0.8101], ["Al", 0.3565, 0.7498, 0.8275], ["Al", 0.064, 0.028, 0.8345], ["Al", 0.6714, 0.1612, 0.9434], ["Al", 0.9108, 0.4784, 0.8868], ["Mg", 0.0176, 0.2561, 0.8339], ["O", 0.0195, 0.6078, 0.8064], ["O", 0.6542, 0.3052, 0.6411], ["O", 0.6603, 0.8933, 0.8054], ["Mg", 0.0382, 0.7535, 0.9247], ["O", 0.3757, 0.1253, 0.7939], ["O", 0.1119, 0.4645, 0.6981], ["O", 0.4637, 0.0345, 0.7406], ["O", 0.6437, 0.1457, 0.9057], ["N", 0.3589, 0.1974, 0.6524], ["Mg", 0.3173, 0.4685, 0.9324], ["N", 0.8301, 0.1534, 0.6495], ["O", 0.7318, 0.3845, 0.8733], ["O", 0.9684, 0.8462, 0.8434], ["Al", 0.0878, 0.1941, 0.7711], ["Al", 0.5419, 0.3651, 0.658], ["Al", 0.6718, 0.1674, 0.658], ["O", 0.1821, 0.8865, 0.7978], ["Al", 0.8652, 0.5513, 0.6672], ["Al", 0.6465, 0.6482, 0.9463], ["N", 0.0414, 0.9049, 0.8985]]}, "definitions": "The barrier for holes is the channel's valence edge less the insulator's, and that for electrons is the insulator's conduction edge less the channel's. By our own rule, the glass's valence edge passes over one filled level for every 20 anions, which in oxides usually puts it 0.2 to 0.7 eV under the highest, and with nitrogen can put it further. Its conduction edge passes over up to as many empty levels that are spread over fewer than ten atoms.", "run_times": ["r²SCAN and HSE06 on the channel's crystal (4 atoms): 11 s on 16 vCPUs (Intel Xeon).", "melt, quench and vibrations of the glass with PET-MAD, 6 runs (127 atoms): 2,707 to 2,852 s each on 4 vCPUs (AMD EPYC).", "r²SCAN relaxation of the glass in the DFT code, 6 runs (127 atoms): 159 to 229 s each on 16 vCPUs (AMD EPYC, Intel Xeon).", "levels of the glass in the DFT code, once with HSE06 and twice with dielectric-dependent PBE0, 6 runs (127 atoms): 179 to 374 s each on 16 vCPUs (AMD EPYC).", "melt and quench of the insulator on the channel with PET-MAD, 10 runs (310 atoms): 842 to 1,916 s each on 16 vCPUs (AMD EPYC, Intel Xeon).", "r²SCAN relaxation of the stack in the DFT code, 10 runs (400 atoms): 292 to 769 s each on 16 vCPUs (AMD EPYC, Intel Xeon)."]}